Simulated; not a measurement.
{"formula": "C12H8N6O2S2", "space_group": "P-1", "property": "Bader charges", "method": {"name": "r²SCAN+rVV10, with Bader's analysis of the density", "program": "our DFT code", "known_error": "In our tests on over 100 crystals, our DFT code's and VASP's mean charges of an element differed by 0.01 e in the median, and by about 0.3 e at most, in perchlorates, where our DFT code's match a calculation with all the electrons."}, "notes": ["Sites are numbered by element in the order of the structure's list, and are given only where an element's atoms differ by 0.05 e or more.", "A Bader charge is not an oxidation state: in a salt it's usually smaller, and in an alloy it also counts how the atoms share the space.", "Our own script averages the atoms' charges, and gives any maximum of the density on a bond between two like atoms of a non-metal or metalloid to those atoms."], "caution": "The crystal's structure or ground state is in some doubt; see the notes after the results.", "structure": {"cell": {"a": 7.183, "b": 8.185, "c": 11.534, "alpha": 82.93, "beta": 81.13, "gamma": 68.37}, "sites": [["C", "2i", 0.0065, 0.4534, 0.2858], ["C", "2i", 0.0255, 0.0982, 0.3058], ["C", "2i", 0.0616, 0.7945, 0.6029], ["C", "2i", 0.072, 0.6186, 0.6131], ["C", "2i", 0.1024, 0.348, 0.1892], ["C", "2i", 0.1097, 0.1681, 0.2019], ["C", "2i", 0.3495, 0.7448, 0.8493], ["C", "2i", 0.3697, 0.895, 0.7863], ["C", "2i", 0.4317, 0.5873, 0.7877], ["C", "2i", 0.4522, 0.2587, 0.3908], ["C", "2i", 0.4703, 0.414, 0.3311], ["C", "2i", 0.4671, 0.8909, 0.6702], ["H", "2i", 0.0279, 0.9644, 0.3111], ["H", "2i", 0.1289, 0.8422, 0.5219], ["H", "2i", 0.1455, 0.5375, 0.5402], ["H", "2i", 0.2166, 0.8442, 1.0092], ["H", "2i", 0.2531, 0.6248, 1.0018], ["H", "2i", 0.3033, 1.0198, 0.8265], ["H", "2i", 0.376, 0.2594, 0.4794], ["H", "2i", 0.4755, 1.0136, 0.6268], ["O", "2i", 0.0573, 0.7003, 0.191], ["O", "2i", 0.0975, 0.2799, 0.6319], ["N", "2i", 0.0122, 0.3643, 0.7186], ["N", "2i", 0.191, 0.3903, 0.0849], ["N", "2i", 0.2029, 0.0807, 0.1055], ["N", "2i", 0.2574, 0.7399, 0.96], ["N", "2i", 0.4036, 0.5752, 0.3728], ["N", "2i", 0.4246, 0.4305, 0.8321], ["S", "2i", 0.2734, 0.2158, 0.0125], ["S", "2i", 0.4644, 0.7042, 0.2694]], "relaxed_in": "r²SCAN+rVV10", "starting_structure": "a measured one from the Crystallography Open Database"}, "values": {"mean_charges_e": {"C": 0.24, "H": 0.18, "O": -0.5, "N": -1.06, "S": 1.48}, "charges_of_unlike_sites_e": {"C1": 0.28, "C2": -0.01, "C3": 0.02, "C4": 0.02, "C5": 0.58, "C6": 0.54, "C7": 0.55, "C8": -0.03, "C9": 0.53, "C10": -0.01, "C11": 0.5, "C12": -0.03, "H1": 0.13, "H2": 0.08, "H3": 0.14, "H4": 0.46, "H5": 0.49, "H6": 0.04, "H7": 0.08, "H8": 0.05, "N1": 0.33, "N2": -1.32, "N3": -1.36, "N4": -1.29, "N5": -1.35, "N6": -1.36, "S1": 1.51, "S2": 1.44}, "mean_basin_volumes_Å3": {"C": 9.3, "H": 5.4, "O": 15.3, "N": 14.2, "S": 19.4}}, "ground_state": {"method": "r²SCAN+rVV10", "program": "our DFT code", "energy_above_hull_meV_per_atom": 340, "magnetic_order": "none"}, "notes_on_the_results": {"notes": ["The remaining notes are on the crystal's structure and ground state.", "Its volume ends 8% smaller than in the measured structure from which it began. The calculation leaves out thermal and zero-point expansion.", "In our tests on crystals of molecules, so narrow a gap in r²SCAN+rVV10 was typically 25 to 40% narrower than HSE06's, which may itself be too narrow."]}, "run_times": {"this_property": ["Our DFT code, r²SCAN+rVV10 single point with Bader charges (60 atoms, 80 k-points): 1.7 min on 16 vCPUs (Intel Xeon)."]}}